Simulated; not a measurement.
{"formula": "Mg9GaSn2", "space_group": "P4/mmm", "property": "electric field gradients and quadrupole couplings", "method": {"name": "r²SCAN", "program": "dft", "known_error": "In our tests on 74 crystals, 83 quadrupole couplings of various elements lay typically 10% from the measured ones, and within 25% four times in five, though small ones can be far off."}, "notes": ["The gradients are for atoms at rest. Vzz is the tensor's principal value of largest size. A coupling is the size of eQVzz/h, for the isotope's tabulated quadrupole moment Q (Stone, IAEA, INDC(NDS)-0833, 2021). A site's number counts its element's sites in the structure's order.", "Spin–orbit coupling is left out, which can move the gradients at and beside Sn. In our tests it moved some heavy elements' by next to nothing, and Bi's in Bi₂Se₃ by over half."], "caution": "Some of these results are doubtful; see the notes after them.", "structure": {"cell": {"a": 4.408, "c": 13.295}, "sites": [["Mg", "1a", 0, 0, 0], ["Mg", "2e", 0, 0.5, 0.5], ["Mg", "2g", 0, 0, 0.3303], ["Mg", "4i", 0, 0.5, 0.1585], ["Ga", "1c", 0.5, 0.5, 0], ["Sn", "2h", 0.5, 0.5, 0.3295]], "relaxed_in": "r²SCAN", "starting_structure": "a calculated one from the Alexandria database"}, "values": {"sites": {"Mg1": {"Vzz_1e21_V_per_m2": -0.26, "asymmetry": 0.0, "isotope": "25Mg", "quadrupole_coupling_size_MHz": 1.25, "highest_NQR_line_MHz": 0.375}, "Mg2": {"Vzz_1e21_V_per_m2": -0.32, "asymmetry": 0.07, "isotope": "25Mg", "quadrupole_coupling_size_MHz": 1.52, "highest_NQR_line_MHz": 0.456}, "Mg3": {"Vzz_1e21_V_per_m2": null}, "Mg4": {"Vzz_1e21_V_per_m2": -0.25, "asymmetry": 0.04, "isotope": "25Mg", "quadrupole_coupling_size_MHz": 1.19, "highest_NQR_line_MHz": 0.357}, "Ga": {"Vzz_1e21_V_per_m2": -1.19, "asymmetry": 0.0, "Vzz_axis": "along c", "isotope": "69Ga", "quadrupole_coupling_size_MHz": 4.93, "highest_NQR_line_MHz": 2.46}, "Sn": {"Vzz_1e21_V_per_m2": null}}}, "ground_state": {"method": "r²SCAN", "program": "dft", "energy_above_hull_meV_per_atom": 49, "magnetic_order": "none"}, "notes_on_the_results": {"notes": ["In 10²¹ V/m², Vzz comes out as −0.16 (asymmetry 0.00) at Mg3 and +2.39 (asymmetry 0.00) at Sn. That isn't given as a value, since it changes much with the k-points.", "At Ga, a coarser mesh of k-points changes the gradient by 25%.", "By Löwdin's projections, Ga's p orbital along the axis of Vzz holds 1.23 electrons, and the two across it 1.19 each on average. These counts move charge from anions to cations, so they compare only between sites with like neighbours, and to about 0.03 electron. In our tests an imbalance of under 0.2 electron followed the gradient poorly.", "At Mg1, Mg2 and Mg4, a coarser mesh of k-points may change the gradient by up to a quarter, or by 0.04 × 10²¹ V/m² where it is small."]}, "run_times": {"this_property": ["r²SCAN single point with electric field gradients (12 atoms, 726 k-points): 9 s on 16 vCPUs (AMD EPYC).", "r²SCAN single point with electric field gradients (12 atoms, 384 k-points): 20 s on 4 vCPUs (AMD EPYC).", "r²SCAN single point (12 atoms, 384 k-points): 26 s on 4 vCPUs (AMD EPYC).", "Together these used 5.5 vCPU-minutes."]}}